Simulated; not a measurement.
{"formula": "C22H42N4NiO6", "space_group": "P-1", "property": "Bader charges", "method": {"name": "r²SCAN+rVV10, with Bader's analysis of the density", "program": "our DFT code", "known_error": "In our tests on over 100 crystals, our DFT code's and VASP's mean charges of an element differed by 0.01 e in the median, and by about 0.3 e at most, in perchlorates, where our DFT code's match a calculation with all the electrons."}, "notes": ["Sites are numbered by element in the order of the structure's list, and are given only where an element's atoms differ by 0.05 e or more.", "A Bader charge is not an oxidation state: in a salt it's usually smaller, and in an alloy it also counts how the atoms share the space.", "Our own script averages the atoms' charges, and gives any maximum of the density on a bond between two like atoms of a non-metal or metalloid to those atoms.", "The remaining notes are on the crystal's structure and ground state.", "Without a U, the gap in r²SCAN+rVV10 of a compound with moments on an open d shell can be several times too narrow.", "r²SCAN+rVV10 can choose the wrong magnetic order, or give one to a crystal that really has none."], "caution": "The crystal's structure or ground state is in some doubt; see the notes after the results.", "values": {"mean_charges_e": {"N": -1.1, "H": 0.08, "Ni": 1.22, "C": 0.34, "O": -1.28}, "charges_of_unlike_sites_e": {"H1": 0.44, "H2": 0.0, "H3": -0.01, "H4": 0.38, "H5": -0.01, "H6": 0.0, "H7": 0.01, "H8": 0.01, "H9": -0.02, "H10": 0.05, "H11": 0.01, "H12": 0.03, "H13": -0.01, "H14": 0.0, "H15": 0.06, "H16": 0.05, "H17": 0.04, "H18": 0.03, "H19": -0.01, "H20": 0.65, "H21": 0.01, "C1": 0.01, "C2": 0.33, "C3": 0.34, "C4": 0.02, "C5": 0.01, "C6": 0.34, "C7": 0.37, "C8": -0.04, "C9": 0.0, "C10": 0.03, "C11": 2.34, "O1": -1.29, "O2": -1.3, "O3": -1.24}, "mean_basin_volumes_Å3": {"N": 9.5, "H": 6.2, "Ni": 8.9, "C": 7.4, "O": 16.1}}, "structure": {"cell": {"a": 7.107, "b": 9.167, "c": 10.127, "alpha": 107.31, "beta": 98.51, "gamma": 109.13}, "sites": [["N", "2i", 0.0307, 0.8213, 0.8331], ["N", "2i", 0.0805, 0.9145, 0.1614], ["H", "2i", 0.0592, 0.18, 0.8574], ["H", "2i", 0.0033, 0.623, 0.9766], ["H", "2i", 0.0692, 0.9747, 0.378], ["H", "2i", 0.108, 0.2777, 0.2027], ["H", "2i", 0.0926, 0.8377, 0.5073], ["H", "2i", 0.1095, 0.6683, 0.2543], ["H", "2i", 0.1693, 0.7177, 0.592], ["H", "2i", 0.167, 0.452, 0.6012], ["H", "2i", 0.2019, 0.4485, 0.4328], ["H", "2i", 0.2103, 0.9948, 0.7638], ["H", "2i", 0.1994, 0.6678, 0.786], ["H", "2i", 0.2536, 0.627, -0.0001], ["H", "2i", 0.2955, 0.2327, 0.5908], ["H", "2i", 0.3188, 0.8538, 0.3715], ["H", "2i", 0.3428, 0.8724, 0.909], ["H", "2i", 0.3702, 0.2401, 0.3007], ["H", "2i", 0.3666, 0.7002, 0.2449], ["H", "2i", 0.3828, 0.9358, 0.1622], ["H", "2i", 0.4357, 0.1219, 0.3925], ["H", "2i", 0.4486, 0.473, 0.8794], ["H", "2i", 0.4797, 0.3969, 0.5666], ["Ni", "1a", 0, 0, 0], ["C", "2i", 0.0513, 0.7678, 0.5769], ["C", "2i", 0.0587, 0.8908, 0.7195], ["C", "2i", 0.1065, 0.0383, 0.3028], ["C", "2i", 0.1637, 0.3701, 0.4966], ["C", "2i", 0.1662, 0.7051, -0.0011], ["C", "2i", 0.1947, 0.7669, 0.8765], ["C", "2i", 0.2343, 0.8385, 0.1496], ["C", "2i", 0.259, 0.7613, 0.2622], ["C", "2i", 0.3227, 0.1759, 0.3731], ["C", "2i", 0.326, 0.2972, 0.5157], ["C", "2i", 0.3781, 0.2936, 0.0298], ["O", "2i", 0.3107, 0.1577, 0.0473], ["O", "2i", 0.3427, 0.3121, 0.9106], ["O", "2i", 0.5057, 0.5723, 0.8513]], "relaxed_in": "r²SCAN+rVV10", "starting_structure": "a measured one from the Crystallography Open Database"}, "ground_state": {"method": "r²SCAN+rVV10", "program": "our DFT code", "energy_above_hull_meV_per_atom": 79, "magnetic_order": "ferromagnetic", "kind_of_order_is_decided_in_this_method": false}, "notes_on_the_results": {"notes": ["The remaining notes are on the crystal's structure and ground state.", "Its volume ends 6% smaller than in the measured structure from which it began. The calculation leaves out thermal and zero-point expansion.", "The magnetic order is undecided, since the lowest states are too close to rank with confidence. The spins lie 7.1 Å or more apart and hardly couple, so they would be paramagnetic at all but the lowest temperatures.", "The gap depends on the order: in r²SCAN+rVV10 and on the same k-points, another state, with opposed spins and no net moment, has a gap that is 0.06 eV wider."]}, "run_times": {"this_property": ["Our DFT code, r²SCAN+rVV10 single point with Bader charges (75 atoms, 96 k-points, spin-polarised): 2.0 min on 16 vCPUs (AMD EPYC)."]}}